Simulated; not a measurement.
{"formula": "Ni2IBr3", "space_group": "P-3m1", "property": "refractive index and optical absorption", "method": {"name": "r²SCAN+U+rVV10 by independent particles, moved to HSE06's gap, without excitons, local fields, phonons or spin–orbit coupling", "program": "dft", "known_error": "We have no test on magnets, and in our tests on 54 other crystals with direct gaps over 1.2 eV, it missed the refractive index measured below the gap by 3% on average."}, "notes": ["In a magnet one shift for all transitions is crude, and those within an ion's own shell, which colour many such crystals, are missing. Local fields would lower the index and the absorption most for light polarised perpendicular to its layers. In our tests on four layered semiconductors, that index less the one within the layers was 0.2 to 0.6 too high, so a large birefringence may be half the real one, and a small one many times too small or of the wrong sign. If p, d or f levels of I form a band edge, spin–orbit coupling mixes them, which can brighten a weak or forbidden transition, though not one that parity forbids, and can shrink the spread between polarisations.", "The onsets share the error of HSE06's gap. In our tests on 44 magnetic insulators of 3d metals, HSE06 missed the measured gap, mostly an edge of absorption, by 0.7 eV on average, and was usually too wide.", "The remaining notes are on the crystal's structure and ground state.", "In our tests on five chlorides and bromides, the gap in r²SCAN with a U was up to 1.5 eV too narrow.", "With spin–orbit coupling a gap in r²SCAN+U+rVV10 is usually too narrow, so it needn't be nearer the real one than the gap without.", "r²SCAN+U+rVV10 can choose the wrong magnetic order, or give one to a crystal that really has none."], "caution": "Some of these results are doubtful; see the notes after them.", "structure": {"cell": {"a": 7.465, "c": 6.326}, "sites": [["Ni", "1a", 0, 0, 0], ["Ni", "3e", 0.5, 0, 0], ["I", "2d", "1/3", "2/3", 0.2598], ["Br", "6i", 0.1667, 0.8333, 0.7786]], "relaxed_in": "r²SCAN+U+rVV10 (U = 2.4 eV on Ni)", "starting_structure": "a calculated one from the Alexandria database"}, "values": {"refractive_index_at_long_wavelengths": 2.17, "electronic_permittivity": 4.7, "refractive_index_at_589_nm": 2.28, "refractive_index_at_589_nm_by_polarisation": {"across c": 2.3, "along c": 2.22}, "birefringence_at_long_wavelengths": 0.069, "birefringence_at_589_nm": 0.079, "abbe_number": 13, "onset_of_direct_absorption_at_1_per_μm_eV": 3.21, "onset_above_band_gap_eV": 0.46, "onset_of_direct_absorption_at_10_per_μm_eV": 3.49, "direct_absorption_at_589_nm_per_μm": 0, "efficiency_of_an_ideal_solar_cell_0.5_μm_thick_by_direct_absorption_percent": 3.0}, "ground_state": {"method": "r²SCAN+U+rVV10", "program": "dft", "energy_above_hull_meV_per_atom": 10, "magnetic_order": "antiferromagnetic"}, "notes_on_the_results": {"notes": ["Every transition is moved up by 0.83 eV, which makes the least direct gap 2.93 eV, as in HSE06. The band gap in HSE06 is 2.74 eV, and without phonons nothing is absorbed between the two.", "The transition across r²SCAN+U+rVV10's least direct gap is weak: its Kane energy 2|p|²/m is 0.02 eV, as a mean over polarisations (0.02 across c and 0.00 along c). The first transition at that point whose mean Kane energy is 1 eV or more lies 1.03 eV higher.", "Some polarisation reaches 1 per μm at 3.15 eV, and at 3.25 eV all of them do, a spread of 0.10 eV. By axis, it is first reached at 3.25 eV across c and 3.15 eV along c.", "Up to 10 eV, the mean ε₂, smoothed by 0.1 eV, has peaks of 4.7 at 3.7 eV, 2.5 at 5.1 eV and 7.1 at 7.7 eV.", "Sunlight (AM1.5G) offers 3.6 mA/cm² above the band gap of 2.74 eV, of which a film 500 nm thick on a mirror, with no reflection at its front, absorbs 1.3 by direct transitions. With only the radiative loss of a perfect absorber with that gap, a film's efficiency would be 3.0%.", "Spin–orbit coupling, which is left out, narrows the band gap by an estimated 0.22 eV, and may move the onsets by as much. The Abbe number would be lower, with the edge so near to blue light.", "The remaining notes are on the crystal's structure and ground state.", "The ground state's band edges weren't searched for again with spin–orbit coupling, so its gap with that may be too wide."]}, "run_times": {"this_property": ["HSE06 single point with band energies (24 atoms, 18 k-points, bands at 3 k-points, spin-polarised): 86 s on 32 vCPUs (Intel Xeon).", "r²SCAN+U+rVV10 single point with independent-particle optics (24 atoms, 75 k-points, 299 bands, k·p interpolation between the k-points, spin-polarised): 74 s on 16 vCPUs (AMD EPYC).", "r²SCAN+U+rVV10 single point with independent-particle optics (24 atoms, 75 k-points, 1 k-point for the optics, 82 empty bands, spin-polarised): 75 s on 16 vCPUs (Intel Xeon).", "Together these used 86 vCPU-minutes."]}}